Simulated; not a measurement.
{"step": "H2* → 2 H*", "covered_by": "H*, 30 in the cell, or 21.5 a nm²", "face": "Al₃Ta(110)", "about": "Part of a network of reactions for the thermal atomic layer deposition of Al3Ta on itself. The slab was cut from the crystal at rev-vdW-DF2's lattice (a = 3.846, c = 8.550 Å), and is 8.1 Å thick, with its lowest 57% of atoms held and Al outermost. In rev-vdW-DF2 it had the lowest surface energy of 23 endings of 9 low-index faces that aren't polar, each in its smallest cell, at chemical potentials midway between those of the film's equilibria with its two neighbouring solids. In rev-vdW-DF2's tests of this slab with Cl, CO and an adatom, a finer k-mesh than the energies' moved an energy of adsorption by up to 0.01 eV (0.7%), a wider cell (where the site was the same) by 0.01 eV (0.6%), and more held layers by 0.04 eV (2.3%), where the percentages are of those energies' mean size.", "method": "Plane-wave PAW DFT in our DFT code. rev-vdW-DF2 made the structures and vibrations, from starts that learned potentials proposed, and r²SCAN+rVV10, optB88-vdW and RPBE are single points on those structures. optB88-vdW is close kin to rev-vdW-DF2, so their agreement shows little. RPBE has no dispersion, so it binds large fragments too weakly, to the slab and to each other. A star marks what is adsorbed. Energies are electronic, with no zero-point energy unless they say so. PET-MAD ran with D3 dispersion. The slab is Al66Ta18, with its lowest 48 atoms held, in a cell of 1.40 nm² by 22.5 Å, with a dipole correction. Its k-mesh is 2×2 shifted for structures and 3×3 for energies, which are extrapolated from a Gaussian smearing of 0.2 eV. Each energy had a search for lower electronic states. rev-vdW-DF2's also tested for a magnet, and the other methods have spin only where it found one. In a bond or a structure the slab's atoms are marked (s) and the layer's (l), and z is from the slab's highest atom under the layer alone. Atoms count as bonded within 1.22 times the sum of their covalent radii plus 0.1 Å, and hollows of different stacking aren't told apart. Wavenumbers are with the slab held still, so by the reduced mass the stretch of a bond to one of its atoms is too low, by up to about half where that atom is much the lighter. The layer is held still too, so the stretch of a heavy atom's bond to one of its light atoms can be several times too low. The layer's copies are spectators, and whatever the equation names is added to them. Every structure has that same count, which stay whole on the slab but are arranged anew, and its energy is taken against the layer alone, as its own search arranged it, which needn't be the lowest way. What is added can squeeze the spectators into the rest of a small cell, which can cost more than on a wide face at this coverage. Only a metal atom that is added, bare or in a complex, may bond to spectators, and not if one of its ligands is their like. Any other bond to one counts as another species, and so as another step. Whether such a layer would form, or last at a process's temperature, isn't tested here. Each reactant and product is at its lowest found, in a cell of its own with the whole layer. But H2* was sought by landing the free molecule, so a lower form may lie behind a barrier. A path may pass through such a form, and the values still count from the given one.", "the_layer_alone_in_rev-vdW-DF2": {"copies_by_their_bonds": {"H to 2 Al": 10, "H to 1 Al and 1 Ta": 7, "H to 2 Al and 1 Ta": 7, "H to 1 Al": 4, "H to 3 Al": 2}}, "search": "The learned potential PET-MAD began 18 scans and 40 guesses with the bonds half made, tried tops in 160 further arrangements of the spectators, and refined the lowest. DFT tried 3 of its lowest paths, and a lower one may exist. Moves between sites, of the spectators too, are taken to be faster than the step.", "known_errors": ["Against 15 barriers of small molecules on Ru, Rh, Ir and NiAl, derived from measurements (three are those of functionals that match molecular beams, one of them RPBE), the mean absolute error was 0.41 eV (46% of the mean size) in rev-vdW-DF2, 0.50 (55%) in r²SCAN+rVV10, 0.35 (39%) in optB88-vdW and 0.16 (18%) in RPBE. On average rev-vdW-DF2 put the 7 from the gas 0.56 eV (77%) too low, the 5 splittings on the surface 0.29 eV (31%) too low and the 3 recombinations 0.28 eV (22%) too high. In rev-vdW-DF2, 29 differences between them of over 0.2 eV (0.87 on average) were 58% off, and 86% had the right sign. So rev-vdW-DF2 missed our pass mark (0.2 eV and 25%, with differences under 50% off and 85% right in sign). RPBE met it. Trends between faces are barely tested. No measured case had a halogen, a precursor or a large ligand, or was on Mo or a silicide.", "That check is of clean faces. Among spectators only two values were checked, water's binding among O on Ru and CO's barrier to burning among O on Rh (with 0.44 of a layer, against the measured 0.5), and the mean absolute error was 0.18 eV (20% of the mean size) in rev-vdW-DF2, 0.33 (37%) in r²SCAN+rVV10, 0.18 (21%) in optB88-vdW and 0.27 (30%) in RPBE. These are too few for a pass.", "A lower arrangement may exist. A fragment that is no step's reactant has seldom had such a start.", "Of 161 random states and tops on covered faces, a search twice as long from another seed found one lower by over 0.1 eV for 29 (18%), by 1.12 eV at most, and only a higher one for 25. It found one for 1 of the 2 that had none.", "In 14 random cases with no spin in the narrower cells, VASP's r²SCAN+rVV10 gave the saddles' heights over their two ends within 0.008 eV of this program's on average (1.0% of their mean size), and 0.04 eV at worst."], "outcome": "The top is a saddle that was converged on DFT's forces, with a negative curvature along its mode. DFT relaxations from its two sides gave the structures before and after it. Those could stop at 0.05 eV/Å, so either may be a shelf and no true minimum.", "top_above_the_reactants_eV": {"covered": {"r²SCAN+rVV10": 1.35, "optB88-vdW": 1.39, "RPBE": 1.49}, "clean": {"rev-vdW-DF2": 1.0, "r²SCAN+rVV10": 1.01, "optB88-vdW": 1.03, "RPBE": 1.08}}, "top_above_the_free_molecule_eV": {"covered": {"r²SCAN+rVV10": 1.28, "optB88-vdW": 1.28, "RPBE": 1.51, "signs": "agree"}, "clean": {"rev-vdW-DF2": 0.94, "r²SCAN+rVV10": 0.95, "optB88-vdW": 0.96, "RPBE": 1.09}}, "top_above_the_products_eV": {"covered": {"r²SCAN+rVV10": 0.74, "optB88-vdW": 0.68}, "clean": {"rev-vdW-DF2": 0.82, "r²SCAN+rVV10": 0.85, "optB88-vdW": 0.86, "RPBE": 0.8}}, "reaction_energy_eV": {"covered": {"rev-vdW-DF2": 0.66, "r²SCAN+rVV10": 0.61, "optB88-vdW": 0.7, "RPBE": 0.8, "range": "0.19 eV, 27% of their mean size (0.09 eV without RPBE)", "signs": "agree"}, "clean": {"rev-vdW-DF2": 0.18, "r²SCAN+rVV10": 0.15, "optB88-vdW": 0.17, "RPBE": 0.28}}, "rise_of_the_top_from_the_clean_face_eV": {"r²SCAN+rVV10": 0.32, "optB88-vdW": 0.32, "RPBE": 0.43, "signs": "agree"}, "rates": {"about": "By transition-state theory, at kT/h over the highest in free energy of the top and the two sides, with no tunnelling, diffusion or count of equivalent paths. Where two fragments meet, a constant is per site, and is to be multiplied by both coverages. The adsorbate's atoms vibrate harmonically on a rigid slab, with imaginary modes and those under 50 cm⁻¹ raised to that, which understates the entropy of what is loosely bound. They leave out the layer's own vibrations and the entropy of its arrangements.", "°C": [200, 300, 400], "forward": {"rev-vdW-DF2_zero_point_change_to_the_top_eV": -0.01, "rev-vdW-DF2_prefactor_over_the_top_at_300_°C_per_s": "8.0e+10", "log10_rate_constant_per_s": {"rev-vdW-DF2": [-3.3, -0.9, 0.7], "r²SCAN+rVV10": [-3.2, -0.9, 0.8], "optB88-vdW": [-3.6, -1.2, 0.5], "RPBE": [-4.7, -2.1, -0.3], "range": [1.5, 1.2, 1.1], "range_without_RPBE": [0.4, 0.3, 0.3]}}, "backward": {"rev-vdW-DF2_zero_point_change_to_the_top_eV": -0.06, "rev-vdW-DF2_prefactor_over_the_top_at_300_°C_per_s": "1.5e+13", "log10_rate_constant_per_s": {"rev-vdW-DF2": [6.3, 7.6, 8.5], "r²SCAN+rVV10": [5.9, 7.2, 8.2], "optB88-vdW": [6.5, 7.7, 8.6], "RPBE": [6.3, 7.6, 8.5], "range": [0.6, 0.5, 0.4], "range_without_RPBE": [0.6, 0.5, 0.4]}}, "from_the_gas": {"about": "Of an ideal gas that is trapped at every collision, and then either leaves or takes this step, on 15 sites a nm². It assumes a free way to where the path begins, which may be a ready hole in the layer, so the real chance may be orders of magnitude lower.", "collisions_per_site_and_s_at_10_Pa": [57000.0, 52000.0, 48000.0], "log10_chance_per_collision_if_the_way_in_is_free": {"rev-vdW-DF2": [-15.4, -13.0, -11.4], "r²SCAN+rVV10": [-15.5, -13.1, -11.4], "optB88-vdW": [-15.5, -13.1, -11.4], "RPBE": [-18.0, -15.2, -13.2], "range": [2.6, 2.2, 1.8], "range_without_RPBE": [0.1, 0.1, 0.0]}}}, "in_rev-vdW-DF2": {"apart": {"H2*": "it lies clear of the slab", "H*": "H to 2 Al"}, "along_the_path": {"before": {"eV_against_the_top_on_the_structures_mesh": -0.6, "parting_H1–H2_Å": 0.75, "bonded": "it lies clear of the slab"}, "top": {"eV_against_the_top_on_the_structures_mesh": 0.0, "parting_H1–H2_Å": 1.06, "bonded": "H to 1 Al (×2)"}, "after": {"eV_against_the_top_on_the_structures_mesh": -1.0, "parting_H1–H2_Å": 2.39, "bonded": "H to 1 Al; H to 2 Al"}}, "at_the_top": {"bonds_to_the_slab_Å": {"H1–Al(s)": [1.73], "H2–Al(s)": [1.76]}, "bader_charge_e": -0.71, "bader_charges_e": {"H1": -0.34, "H2": -0.37}, "work_function_eV": {"the_layer_alone": 4.64, "with_it": 4.79}, "wavenumbers_cm-1": "1063i 389 665 903 1403 1514", "to_the_nearest_spectators_Å": ["H1–H(l) 2.42", "H1–H(l) 2.65", "H1–H(l) 2.66"]}}, "doubts": ["Some of these results are doubtful; see the notes after them."], "notes_on_the_results": {"doubts": ["The layer itself may not last. In rev-vdW-DF2 a structure of it in which one of the slab's atoms left its site lay 0.55 eV lower, and was set aside."]}, "run_times": ["a search for a fragment's layers with the learned potential PET-MAD (117 atoms): 1,854 s on 16 vCPUs (AMD EPYC).", "anneals by molecular dynamics, and relaxations with a learned potential, and not DFT (114 atoms): 108 s on one shared H100.", "relaxations with a learned potential, and not DFT (114 atoms): 2 s on one shared H100.", "rev-vdW-DF2 relaxation of a slab in our DFT code, 5 runs (114 atoms): 103 to 264 s each on 16 vCPUs (AMD EPYC, Intel Xeon).", "rev-vdW-DF2 single point on a slab in our DFT code, with a search for lower electronic states, 4 runs (114 to 116 atoms): 32 to 316 s each on 16 vCPUs (AMD EPYC, Intel Xeon).", "a search for a fragment's poses with the learned potential PET-MAD (86 atoms): 102 s on 16 vCPUs (AMD EPYC).", "a search for a step's saddles with the learned potential PET-MAD, 2 runs (86 to 116 atoms): 998 to 2,558 s each on 16 vCPUs (AMD EPYC, Intel Xeon).", "a search for a fragment's poses among spectators with the learned potential PET-MAD (116 atoms): 668 s on 16 vCPUs (AMD EPYC).", "rev-vdW-DF2 search for a saddle and its ends in our DFT code, with the learned potential PET-MAD choosing the steps (116 atoms): 2,335 s on 16 vCPUs (Intel Xeon).", "r²SCAN+rVV10 single point on a slab in our DFT code, with a search for lower electronic states, 2 runs (114 to 116 atoms): 144 to 197 s each on 16 vCPUs (Intel Xeon).", "optB88-vdW single point on a slab in our DFT code, with a search for lower electronic states, 2 runs (114 to 116 atoms): 62 to 70 s each on 16 vCPUs (Intel Xeon).", "RPBE single point on a slab in our DFT code, with a search for lower electronic states, 2 runs (114 to 116 atoms): 33 to 57 s each on 16 vCPUs (Intel Xeon).", "rev-vdW-DF2 force constants of an adsorbate by finite differences in our DFT code (116 atoms): 205 s on 16 vCPUs (AMD EPYC)."]}